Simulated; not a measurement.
{"formula": "LiCa2ScTe4", "space_group": "P2/m", "property": "refractive index and optical absorption", "method": {"name": "r²SCAN+rVV10 by independent particles, moved to HSE06's gap, without excitons, local fields, phonons or spin–orbit coupling", "program": "dft", "known_error": "In our tests on 54 crystals with direct gaps over 1.2 eV, it missed the refractive index measured below the gap by 3% on average, while Abbe numbers were about a quarter too high, and absorption near the edge was often only half the measured."}, "notes": ["If p, d or f levels of Te form a band edge, spin–orbit coupling mixes them, which can brighten a weak or forbidden transition, though not one that parity forbids, and can shrink the spread between polarisations.", "The onsets share the error of HSE06's gap. In our tests on 150 semiconductors to which it gave 1 to 4 eV, HSE06 missed the measured gap by 0.3 eV on average, and was up to about 1 eV too narrow in ionic ones.", "The remaining notes are on the crystal's structure and ground state.", "Without spin–orbit coupling, a narrow gap in r²SCAN+rVV10 of a compound of Sb, Te, Hg or Tl can be too wide as well as too narrow.", "With spin–orbit coupling a gap in r²SCAN+rVV10 is usually too narrow, so it needn't be nearer the real one than the gap without."], "caution": "Some of these results are doubtful; see the notes after them.", "values": {"refractive_index_at_long_wavelengths": 2.74, "electronic_permittivity": 7.49, "refractive_index_at_589_nm": 3.17, "refractive_index_at_589_nm_by_polarisation": {"at 45° from c": 3.04, "along b": 3.07, "at 26° from a": 3.39}, "birefringence_at_long_wavelengths": 0.126, "birefringence_at_589_nm": 0.354, "abbe_number": null, "onset_of_direct_absorption_at_1_per_μm_eV": 1.82, "onset_above_band_gap_eV": 0.65, "onset_of_direct_absorption_at_10_per_μm_eV": 2.52, "direct_absorption_at_589_nm_per_μm": 0.74, "efficiency_of_an_ideal_solar_cell_0.5_μm_thick_by_direct_absorption_percent": 18.8}, "structure": {"cell": {"a": 7.463, "b": 4.329, "c": 7.487, "beta": 108.74}, "sites": [["Li", "1a", 0, 0, 0], ["Ca", "1e", 0.5, 0.5, 0], ["Ca", "1g", 0.5, 0, 0.5], ["Sc", "1f", 0, 0.5, 0.5], ["Te", "2m", 0.2285, 0, 0.7408], ["Te", "2n", 0.2319, 0.5, 0.2506]], "relaxed_in": "r²SCAN+rVV10", "starting_structure": "a calculated one from the Alexandria database"}, "ground_state": {"method": "r²SCAN+rVV10", "program": "dft", "energy_above_hull_meV_per_atom": 59, "magnetic_order": "none"}, "notes_on_the_results": {"notes": ["Every transition is moved up by 0.44 eV, which makes the least direct gap 1.17 eV, as in HSE06. That is also its band gap.", "The transition across r²SCAN+rVV10's least direct gap, at Γ, is weak: its Kane energy 2|p|²/m is 0.16 eV, as a mean over polarisations. That is summed over the 2 transitions within about 0.03 eV of the lowest. The first transition at that point whose mean Kane energy is 1 eV or more lies 1.10 eV higher.", "Direct absorption that is under 1 per μm, but can still matter in a thick piece, begins at the least direct gap of 1.17 eV.", "Some polarisation reaches 1 per μm at 1.40 eV, and at 2.34 eV all of them do, a spread of 0.95 eV. The first polarisation lies along b and the last at 39° from c, 90° apart. In between, the strongest absorption falls back to 1.4 per μm, at 2.22 eV.", "Up to 8 eV, the mean ε₂, smoothed by 0.1 eV, has peaks of 8.8 at 3.0 eV and 9.3 at 6.4 eV.", "Light of 589 nm lies above the direct gap, so the index there is the real part of a complex one, which we haven't tested and which can change fast with the wavelength. The mean index rises by 0.7107 from 656 to 486 nm, for an Abbe number of 3.1, which doesn't count, since the crystal absorbs at or near those wavelengths.", "Sunlight (AM1.5G) offers 41.4 mA/cm² above the band gap of 1.17 eV, of which a film 500 nm thick on a mirror, with no reflection at its front, absorbs 23.7. With only the radiative loss of a perfect absorber with that gap, a film's efficiency would be 18.8%.", "Spin–orbit coupling, which is left out, narrows the least direct gap by 0.30 eV, and may move the onsets by as much. The absorption at 589 nm could then be much stronger."]}, "run_times": {"this_property": ["HSE06 single point with band energies (8 atoms, 80 k-points, bands at 4 k-points): 47 s on 16 vCPUs (Intel Xeon).", "r²SCAN+rVV10 single point with independent-particle optics (8 atoms, 128 k-points, 105 bands, k·p interpolation between the k-points): 60 s on 4 vCPUs (Intel Xeon).", "r²SCAN+rVV10 single point with independent-particle optics (8 atoms, 128 k-points, 1 k-point for the optics, 29 empty bands): 27 s on 4 vCPUs (Intel Xeon).", "Together these used 18 vCPU-minutes."]}}